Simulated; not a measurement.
{"formula": "MgNiPtO4", "space_group": "Imma", "property": "Bader charges", "method": {"name": "r²SCAN+U (U = 2.4 eV on Ni), with Bader's analysis of the density", "program": "our DFT code", "known_error": "In our tests on over 100 crystals, our DFT code's and VASP's mean charges of an element differed by 0.01 e in the median, and by about 0.3 e at most, in perchlorates, where our DFT code's match a calculation with all the electrons."}, "notes": ["Sites are numbered by element in the order of the structure's list, and are given only where an element's atoms differ by 0.05 e or more.", "A Bader charge is not an oxidation state: in a salt it's usually smaller, and in an alloy it also counts how the atoms share the space.", "Our own script averages the atoms' charges, and gives any maximum of the density on a bond between two like atoms of a non-metal or metalloid to those atoms.", "The values leave out spin–orbit coupling.", "The remaining notes are on the crystal's structure and ground state.", "In our tests on oxides of divalent Mn or Ni, the gap in r²SCAN with a U was mostly too narrow, by up to 1.8 eV.", "r²SCAN+U can choose the wrong magnetic order, or give one to a crystal that really has none."], "values": {"mean_charges_e": {"Mg": 1.75, "Ni": 1.32, "Pt": 1.59, "O": -1.17}, "charges_of_unlike_sites_e": {"O1": -1.24, "O2": -1.09}, "mean_basin_volumes_Å3": {"Mg": 5.5, "Ni": 8.6, "Pt": 12.4, "O": 12.8}}, "structure": {"cell": {"a": 5.896, "b": 6.112, "c": 8.602}, "sites": [["Mg", "4e", 0, 0.25, 0.6409], ["Ni", "4c", 0.25, 0.25, 0.25], ["Pt", "4a", 0, 0, 0], ["O", "8h", 0, 0.0182, 0.2349], ["O", "8i", 0.2266, 0.25, 0.0032]], "relaxed_in": "r²SCAN+U (U = 2.4 eV on Ni)", "starting_structure": "a calculated one from the Alexandria database"}, "ground_state": {"method": "r²SCAN+U", "program": "our DFT code", "energy_above_hull_meV_per_atom": 4, "magnetic_order": "antiferromagnetic"}, "run_times": {"this_property": ["Our DFT code, r²SCAN+U single point with Bader charges (28 atoms, 144 k-points, spin-polarised): 65 s on 16 vCPUs (AMD EPYC)."]}}